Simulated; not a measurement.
{"formula": "FeTi3Te6", "space_group": "R-3", "property": "orbital make-up of the electronic states", "method": {"name": "r²SCAN, with Löwdin's projections of the states", "program": "our DFT code", "known_error": "In our tests on 61 crystals, our DFT code and VASP agreed within 0.05 eV on a centre and 1 point on a share nine times in ten, but another choice of orbitals often changes a share by 10 to 60% of itself, and typically moves a centre by 0.1 eV, or by 0.3 for an early metal's d and 0.7 for a metal's p."}, "notes": ["Our DFT code projects the states on free atoms' orbitals, made orthogonal by Löwdin's method, and our own script averages over energy, so counts and shares are approximate.", "A shell's centre is the mean energy of the middle 80% of its filled states, over all its element's atoms, and its marks are the means around their 10% and 90% points. Its count includes its share of the bonds, so a formally empty shell has one too.", "Energies are from the Fermi level, and states are counted down to −12 eV, or −17 for Ti 3d, Te 5s and Te 5p. A shell may have gaps between its marks, so its centre is a mean and needn't be a level. Weight in a distant band can pull a mark far out, and the centre too.", "Densities of states are of both spins, and are converged to about 5%, except beside narrow peaks and in dips. Those at the Fermi level are averaged over about 0.1 eV, so beside a steep edge they take in its tail.", "The rest of the states lies in shells that aren't named, such as most elements' outer s, or in no orbital, as between the atoms. Most metals' empty p shells aren't projected on, so their neighbours' counts and shares take in part of that weight.", "These states are calculated without spin–orbit coupling, which would split Te 5p.", "The remaining notes are on the crystal's structure and ground state.", "r²SCAN can give a metal moments that are too large, or that the real one lacks, and can choose the wrong order.", "r²SCAN puts the magnetic metals Cr, Fe and Co too low in energy beside many of their compounds, so this crystal's energy above the hull may be too high."], "values": {"filled_shells": {"Fe 3d": {"electrons_per_atom": 6.6, "centre_eV": -3.69, "lower_mark_eV": -5.1, "upper_mark_eV": -1.0}, "Ti 3d": {"electrons_per_atom": 2.9, "centre_eV": -2.3, "lower_mark_eV": -5.7, "upper_mark_eV": -0.4}, "Te 5s": {"electrons_per_atom": 1.8, "centre_eV": -11.68, "lower_mark_eV": -12.5, "upper_mark_eV": -9.3}, "Te 5p": {"electrons_per_atom": 4.5, "centre_eV": -3.31, "lower_mark_eV": -5.3, "upper_mark_eV": -1.5}}, "states_at_the_fermi_level_per_eV_per_atom": 0.37, "mean_states_per_eV_per_atom_in_ranges_from_the_fermi_level": {"−1.5 to 0 eV": 0.42, "−0.3 to 0 eV": 0.37, "0 to 0.3 eV": 0.66, "0 to 1.5 eV": 1.2}, "shares_at_the_fermi_level_percent": {"Ti 3d": 59, "Fe 3d": 20, "Te 5p": 15, "Te 5s": 2, "the rest": 4}, "states_at_the_fermi_level_per_eV_per_atom_of_its_element": {"Fe 3d": 0.74, "Ti 3d": 0.71, "Te 5s": 0.011, "Te 5p": 0.092}}, "structure": {"cell": {"a": 6.788, "c": 19.05}, "sites": [["Fe", "3a", 0, 0, 0], ["Ti", "3b", 0, 0, 0.5], ["Ti", "6c", 0, 0, 0.1613], ["Te", "18f", 0.0022, 0.342, 0.9195]], "relaxed_in": "r²SCAN", "starting_structure": "a guess, made by putting other elements into a known structure and scaling its cell"}, "ground_state": {"method": "r²SCAN", "program": "our DFT code", "energy_above_hull_meV_per_atom": 62, "magnetic_order": "ferrimagnetic"}, "notes_on_the_results": {"notes": ["Within 1.5 eV of the Fermi level the density of states, per eV and atom and averaged over about 0.1 eV, is highest (1.66) at +0.55 eV. Within 1.5 eV of the Fermi level it is lowest (0.31) at −0.10 eV."]}, "run_times": {"this_property": ["Our DFT code, r²SCAN single point with density of states (10 atoms, 7×7×7 k-mesh, 12×12×12 k-mesh for the density of states, spin-polarised): 91 s on 16 vCPUs (AMD EPYC)."]}}